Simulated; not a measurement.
{"formula": "Bi2O3", "space_group": "P2_1/c", "property": "sound speeds, the Debye temperature, and rough estimates of the thermal conductivity", "method": {"name": "Christoffel's equation for sound, starting from the crystal as relaxed in BLYP", "program": "dft", "run_in": "BLYP", "by_quantity": ["Debye temperature, longitudinal speed of sound, transverse speed of sound: BLYP, from the elastic constants"], "in_general": "The elastic constants, from strained cells in the ground state's own method, give the speeds and the Debye temperature. Cahill's model gives the conductivity of a glass, and Slack's formula a rough one for the crystal, with no scattering calculated and the anharmonicity guessed from Poisson's ratio. In our test on 51 measured crystals, with r²SCAN's elastic constants, Slack's was typically off by a factor of 2.6, either way. The ground state's own program gives the stresses. Our own scripts fit the elastic constants to them, and apply the published formulas.", "caveats": ["BLYP has no long-range dispersion forces, so any speed that rests on contacts between neutral layers, chains or molecules is unsure."]}, "notes": ["BLYP has no long-range dispersion forces, so any speed that rests on contacts between neutral layers, chains or molecules is unsure."], "structure": {"cell": {"a": 6.032, "b": 8.724, "c": 7.713, "beta": 113.11}, "sites": [["Bi", "4e", 0.027, 0.1741, 0.3614], ["Bi", "4e", 0.4578, 0.5319, 0.7219], ["O", "4e", 0.2325, 0.5274, 0.99], ["O", "4e", 0.2693, 0.5534, 0.3733], ["O", "4e", 0.2727, 0.191, 0.2056]], "relaxed_in": "BLYP", "starting_structure": "a measured one from the Crystallography Open Database"}, "values": {"longitudinal_sound_speed_of_a_polycrystal_in_km/s": 2.65, "shear_sound_speed_of_a_polycrystal_in_km/s": 1.62, "Debye_mean_of_the_sound_speeds_in_km/s": 1.73, "highest_sound_speed_in_any_direction_in_km/s": 3.7, "lowest_sound_speed_in_any_direction_in_km/s": 1.21, "acoustic_impedance_of_a_polycrystal_in_MRayl": 21.9, "Debye_temperature_from_the_elastic_constants_in_K": 194, "least_lattice_thermal_conductivity_at_300_K_by_Cahill's_model_in_W/(m_K)": 0.45, "lattice_thermal_conductivity_at_300_K_by_Slack's_formula_in_W/(m_K)": 1.6}, "notes_on_the_results": {"notes": ["Sound, from the elastic constants by the DFT code's BLYP: in a polycrystal 2.65 km/s lengthwise and 1.62 in shear, from a bulk modulus of 29.2 GPa, a shear modulus of 21.7 GPa and a density of 8.29 g/cm³. Its acoustic impedance is 21.9 MRayl.", "The three waves' speeds in km/s are 3.04, 1.81 and 1.73 along a; 1.79, 1.73 and 1.45 along b; 3.13, 1.84 and 1.50 along c. Over all directions they range from 1.21 to 3.70.", "Debye temperature: 194 K, from a mean speed of 1.73 km/s, which is over the single crystal's directions and weights the slowest waves most.", "Cahill's model gives 0.45 W/(m K) at 300 K for the conductivity that its lattice would have as a glass, which is roughly the least that it could have.", "Slack's formula gives 1.6 W/(m K) at 300 K, for 20 atoms in the primitive cell and a Grüneisen parameter of 1.30, which is only guessed from Poisson's ratio, 0.20. No scattering of phonons was calculated."]}, "run_times": {"this_calculation": ["BLYP relaxation in a fixed cell for the elastic constants, 9 runs (20 atoms, 48 k-points): from 3 s (1 step) to 55 s (8 steps) on 16 vCPUs, summing to 3.6 min."]}}